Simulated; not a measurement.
{"formula": "Sc6Bi5Sb", "space_group": "C2/m", "property": "optical response and colour of a metal", "method": {"name": "r²SCAN+rVV10", "program": "dft", "known_error": "In our tests on 21 metals, its reflectance near 633 nm missed the measured one by 4 percentage points in the median, but by 19 to 28 in copper, TiN and AuAl₂, and in an earlier test by 38 in VN."}, "notes": ["The spectrum is that of independent particles, without local fields or spin–orbit coupling. The free electrons' damping isn't calculated, but taken as 0.1 eV. The transitions between bands are smeared by 0.1 eV, and their lifetimes, which would smooth peaks and dips, are left out.", "A reflectance is a flat surface's at normal incidence, and the colour is that of its mirror reflection in daylight. They and ε are means over polarisations. The film is free-standing and has that mean ε, and the sunlight is AM1.5G. The sphere is far smaller than the wavelength, and a value for a range is a mean over photon energy.", "The lowest plasmon is taken as the first energy at which ε₁ rises through zero with an ε₂ under 2, or under 5 if that zero is sharp. The strongest peak of energy loss can lie far higher. Over 8 eV ε₁ often grazes zero, so the plasmon can be many eV wide, and another zero could have counted. Its energy hasn't been tested against measurement."], "values": {"unscreened_plasma_energy_of_free_electrons_eV": 2.59, "polarisation_of_plasmon_and_onset": "none, as they are those of the mean ε", "lowest_plasmon_eV": 15.39, "interband_onset_eV": null, "reflectance_percent": {"450 nm": 47, "550 nm": 46, "633 nm": 47, "650 nm": 47}, "permittivity_at_633_nm": {"ε1": 9.0, "ε2": 18}, "interband_ε2": {"0.5 eV": 7.1, "0.75 eV": 6.1, "1 eV": 14, "1.25 eV": 17, "1.5 eV": 18, "2 eV": 17, "3 eV": 16, "5 eV": 8.1}, "colour_CIELAB": {"L*": 74, "a*": 1, "b*": -1, "C*": 1}, "sunlight_absorbed_by_an_opaque_piece_percent": 54, "daylight_through_a_10_nm_film_percent": 26, "width_of_hyperbolic_range_eV": 0.0, "absorption_of_a_small_sphere_in_water_um2_per_um3": {"400 to 700 nm": 12, "700 to 1350 nm": 4.0}, "mean_interband_ε2_from_800_to_2500_nm": 13}, "structure": {"cell": {"a": 7.302, "b": 12.642, "c": 7.307, "beta": 109.45}, "sites": [["Sc", "4i", 0.2541, 0, 0.749], ["Sc", "8j", 0.2468, 0.3354, 0.7471], ["Bi", "2a", 0, 0, 0], ["Bi", "4g", 0, 0.3317, 0], ["Bi", "4h", 0, 0.1663, 0.5], ["Sb", "2d", 0, 0.5, 0.5]], "relaxed_in": "r²SCAN+rVV10", "starting_structure": "a calculated one from the Alexandria database"}, "ground_state": {"method": "r²SCAN+rVV10", "program": "dft", "energy_above_hull_meV_per_atom": 7, "magnetic_order": "none"}, "notes_on_the_results": {"notes": ["The mean ε₁ first rises through zero at 0.56 eV, but with an ε₂ of 9.2 that is too damped to count as a plasmon. The lowest zero that is sharp, or has little loss, is the plasmon at 15.39 eV.", "Up to 8 eV, the mean ε₂ of the transitions between bands has local peaks of 19 at 1.6 eV and 11 at 5.6 eV. It is already over 1 at 0.3 eV, the lowest energy that is looked at, so no onset is given. A clear window, in which it stays under 1 just above the plasmon, is looked for only where the plasmon lies under 5 eV.", "The absorption of a small sphere of it in water has no strong, clear peak between 0.5 and 5 eV, but rises to 60 μm² per μm³ by 5 eV. The sphere's plasmon needs ε₁ near −3.5 and a small ε₂."]}, "run_times": {"this_property": ["r²SCAN+rVV10 single point with independent-particle optics (12 atoms, 192 k-points, 198 bands, k·p interpolation between the k-points): 1.7 min on 16 vCPUs (AMD EPYC)."]}}